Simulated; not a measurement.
{"title": "Selective deposition: Ru(tmm)(CO)₃ [tricarbonyl(trimethylenemethane)ruthenium] on a layer of the inhibitor SiMe₃(NMe₂) [(dimethylamino)trimethylsilane] on amorphous SiO₂ with 4.1 OH per nm²", "layer": {"each_molecule_binds_by": "SiMe₃(NMe₂) + H* → SiC₃H₉* + C₂H₇N", "molecules_in_the_full_cell": 4, "molecules_per_nm2": 2.8, "note": "The layer is taken as given here, whether or not it would form and last at a process's temperature."}, "notation": "A star marks what is bound to the surface, and an inhibitor's group is written as its formula in square brackets.", "series": [{"series": "Selective deposition: Ru(tmm)(CO)₃ [tricarbonyl(trimethylenemethane)ruthenium] on a layer of SiMe₃(NMe₂) [(dimethylamino)trimethylsilane] on each surface", "what_changes": "the surface"}, {"series": "Selective deposition: each precursor on a layer of SiMe₃(NMe₂) [(dimethylamino)trimethylsilane] on amorphous SiO₂ with 4.1 OH per nm²", "what_changes": "the precursor"}, {"series": "Selective deposition: Ru(tmm)(CO)₃ [tricarbonyl(trimethylenemethane)ruthenium] on a layer of each inhibitor on amorphous SiO₂ with 4.1 OH per nm²", "what_changes": "the inhibitor"}], "method": {"slab": "The slab was cut from a glass that the learned potential PET-MAD-S 1.6 quenched from the melt, and that r²SCAN+rVV10 relaxed to zero stress. Its lower part is held, and the cut bonds there are capped with H or OH. That potential chose which silanols to condense, and annealed the top, and r²SCAN+rVV10 then chose among several forms. Learned potentials proposed the layer's packing. For this record DFT relaxed all but the 34 held atoms of the slab's 149 (Si₃₃C₁₂H₄₄O₆₀), in a periodic cell of 12.05 by 12.04 Å at 91° (1.45 nm²) that is 30 Å high. Those atoms and that height are the full layer's.", "dft": "Plane-wave PAW DFT, with a cutoff of 540 eV (around which the plane waves fade out), the Γ point alone, Gaussian smearing of 0.01 eV and a dipole correction. Each gas is one molecule in a box, at the same cutoff. Structures were converged on r²SCAN+rVV10's own forces, to 0.05 eV/Å, or at worst 0.1, unless a doubt says otherwise, by our optimiser, in which a learned potential only chooses the next point. Each energy is then a single point with a search for lower electronic states, magnetic ones included. The values in HSE06-D3(BJ), optB88-vdW, rev-vdW-DF2 and ωB97M-V are such single points on r²SCAN+rVV10's structures, and not those methods' own minima or saddles.", "search": "The structures were proposed by the potential PET-MAD (PET-MAD-S 1.6, learned from r²SCAN without spin), with D3(BJ) added. For binding, the whole precursor was dropped on the layer from up to 32 starts, and the lowest were briefly annealed with the layer. A reaction's own start counts as bound too, unless the potential's way in to it has a hump that would hinder it. A lower start behind such a hump is noted, or listed as a reaction if it binds by over 1.8 eV. Each search's energies count from the lowest, in DFT, of a few forms of the layer alone, among them any lower one that it had itself made. These reactions were searched, unless a note says otherwise: the sort that is fastest on the clean face and up to two others, at the roomiest places that the layer leaves, and the likeliest of a few sorts of attack on the inhibitor. For each, the precursor was lowered into the layer from up to 32 starts, held with its bonds half made, and annealed. The lowest structures were climbed to saddles, or scanned along those bonds. Where the top was low, the precursor was also drawn back out by stages, to look for a higher point on its way in. DFT then converged the best path's top and its products, but didn't follow the path between them. A saddle has a negative curvature in DFT along the reacting bonds, and may have soft unstable motions besides. Where none was reached, the top is a structure that springs held, without the springs' energy, which can lie above or below the true saddle. Where the way in has a top too, the values are for the one whose free energy at 500 K is estimated to be higher, and each rate takes whichever is higher by its own method and temperature. A second learned potential also annealed some of the best structures, and its structure is used where DFT found that clearly lower. A lower pose or path, or another reaction altogether, may exist.", "states": "All of these are r²SCAN+rVV10's, unless a key names another method. An atom's number is its place in the cell, and a bonded neighbour is any atom within about 1.3 times the sum of the covalent radii, which at a saddle can be a mere contact. Energies count from the surface before the step, with any arriving gas far away. A slab's gap and edges are those of the whole thin slab at its k-points, surface states and underside included, so they aren't the material's own. The dipole is the whole cell's, and is positive where its positive end is on top. The room above a site is the mean distance to the inhibitors' nearest heavy atom from points 1.5, 3 and 4.5 Å above it, each counted up to 6 Å. Positions are those of the precursor and the atoms that hold it, with the vacuum along +z.", "rates": "Rates are by transition-state theory, from each named method's energies on r²SCAN+rVV10's structures, with a value for each temperature. The spread is the range of the methods' logarithms. rev-vdW-DF2 and optB88-vdW are close kin, so their agreement shows little. Gases are ideal, with their translation, rigid rotation, symmetry number and spin. Estimated vibrations come from a rule of ours, which turns a gas's rigid motions into soft vibrations and is fitted to calculated ones, so their prefactors are only typical ones. On 919 calculated states, most of them outside that fit, it misses the free energy's thermal part by 12% on average (about 13-fold in a rate at 280 °C), and by far more with bulky ligands, so it's shifted to match a like calculated state where there is one. For a bulky precursor that is bonded or reacting on an insulator's layer, that shift instead comes from fits of ours to how tightly its structure is held, made on about 4,000 calculated states. With each face left out in turn, they miss those states' thermal part by 5% on average (about threefold in a rate at 250 °C). They're less sure in the most crowded states, and at a top that is no saddle. Every site is taken to cover 0.2 nm², to match the calculated one, to ignore its neighbours and to trap each molecule that strikes it while it's empty. Desorption follows from that by detailed balance. “At once” marks a constant over kT/h, about 10¹³ s⁻¹, where this theory fails and no spread is given. A reaction's rate is how fast an unreacted site is converted for good, if that were its only reaction. A product can fall back until its by-product leaves, or until a further step uses it up, which is assumed to take a second. Only the time that a site spends unreacted is counted, so a rate can exceed that step's. The rate includes the wait for a molecule, so it can't exceed the collisions, and methods that all reach that limit may still differ on the barrier. Tunnelling, other conformers and a weakly bound molecule's free gliding are left out, so the spread isn't the whole error. These are single steps on an ideal face, and not rates of growth."}, "known_errors": ["This method's transition states missed our check against measurements: r²SCAN+rVV10 put 18 of 19, mostly of small molecules on silicon and metals, lower against the gas than experiments do, and was off by 0.38 eV on average (76% of their mean size, or 3.7 decades in a rate at 250 °C), and rev-vdW-DF2 by 0.30 eV (59%). A second check judged r²SCAN+rVV10's mean errors by pass marks that we fixed beforehand. Its measurements are mostly of small molecules, and its desorptions mostly of weakly bound ones, near 200 K. The 55 free-energy barriers to desorption from metals were 22% off, mostly too high, which passes, but is no better than guessing one value for all (rev-vdW-DF2 was 30% off, mostly too low, and misses). Without Au and Ag r²SCAN+rVV10's error is 32%, which would miss. The 31 on bare oxides and graphite were 18% off, which passes (rev-vdW-DF2 was 29% off, and misses). The 20 prefactors of desorption were 1.5 decades off, mostly too high, which only just passes, but is no better than guessing one value for all. The 16 free-energy barriers to a first reaction on metals were 26% off, mostly too low, which misses (rev-vdW-DF2 was 26% off, mostly too low, and misses). The 14 free-energy barriers to a layer's decomposition on metals were 51% off, mostly too high, which misses, and is no better than guessing one value for all (rev-vdW-DF2 was 50% off, and misses). The worst was four times too high, in a perfect layer that left its fragments no free site, and 3 more layers gave no value. The 10 chances that a precursor reacts at a collision were 4.2 decades off, too high in 8, which misses, and is no better than guessing one value for all (rev-vdW-DF2 was 4.0 decades off, too high in 8, and misses). About half of those references are our estimates from the dose that saturates a face, whereas the calculation is for its best site. The 12 chances that H₂ or CH₄ reacts at a collision with a metal were 1.6 decades off, too high in 12, which passes (rev-vdW-DF2 was 1.0 decades off, too high in 10, and passes). The 43 full layers' densities were 27% off, which misses. On metals the outcome was right for 42 of 43 molecules that react on heating, and 18 of 27 that leave whole, which misses. Another 5 of its slowest cases hadn't ended. No rate was checked for a precursor of Mo, Ru or Hf, on a native oxide, or for any precursor on a layer.", "The layer is one packing in a small periodic cell, on an ideal slab, and a missing molecule repeats in every cell. A real layer has a range of gaps, and boundaries and dirt, and can spread aside to make room. A co-reactant can also change it, as by hydrolysing a silane's remaining ligands. So these numbers don't say whether a real film grows. No barrier in a layer has been checked against a measurement.", "Forty cases on layers were searched again, from another seed and with twice the effort. In r²SCAN+rVV10, 76 bound states moved by 0.06 eV on average (5% of the binding), and three were lower by 0.2 to 0.9 eV. 126 reactions' tops moved by 0.15 eV (13% of their mean distance from the gas's level): 12 were lower by 0.2 to 1.3 eV, and 14 higher by 0.2 to 1.0. So the fastest rate at 250 °C moved over a hundredfold on 17 of 75 faces. Both searches share their potentials and their rules for sites, and can miss the same path.", "Outside the rates, energies are electronic ones, extrapolated to no smearing, with no zero-point, thermal or entropy terms and no spin–orbit coupling. They hold for this slab and coverage, and the slab's size wasn't varied for this case.", "These are calculated steps on ideal slabs, and no forecast of whether or where a film grows, even where the methods agree. A rule that we built on such steps called 22 of 50 published cases of selective deposition rightly (44%), where always saying “no selectivity” gets 25.", "The SiO₂ slab isn't in its lowest form. The values here count from the slab as it was prepared, unless they say otherwise."], "doubts": ["This is one patch of 1.5 nm² of one glass, whose sites differ from each other and from other patches'. It has strained small rings, and hollows about 5 Å deep."], "on_the_full_layer": {"the_layer_alone": {"room_above_the_roomiest_site_Å": 3.2, "gap_eV": {"r²SCAN+rVV10": 5.7, "HSE06-D3(BJ)": 6.59}, "band_edges_from_the_vacuum_eV": {"r²SCAN+rVV10": {"highest_filled": -6.93, "lowest_empty": -1.22}, "HSE06-D3(BJ)": {"highest_filled": -7.57, "lowest_empty": -0.97}}, "dipole_e_Å": 0.06}, "binding": {"value": {"quantity": "adsorption energy of the whole precursor, which is negative where it binds", "eV": {"r²SCAN+rVV10": -0.53, "HSE06-D3(BJ)": -0.57, "optB88-vdW": -0.72, "rev-vdW-DF2": -0.45, "ωB97M-V": -0.59}, "agreement": "The slab's 5 methods with dispersion agree on the sign, and span 0.27 eV, or 51% of r²SCAN+rVV10's value."}, "held_by": "no bond or hydrogen bond, going by distances", "shortest_distances_Å": {"its O to the face's Si": 3.42}, "height_of_its_Ru_above_the_undisturbed_layer's_highest_heavy_atom_Å": 1.5, "bader_charge_of_the_bound_molecule_e": -0.02}, "reactions": [{"sort": "addition of the face's O–H to its tmm ligand and its Ru", "equation": "O–H* + Ru(tmm)(CO)₃ → O–Ru(CO)₃(tmm·H)*"}, {"sort": "loss of its CO to the gas", "equation": "Ru(tmm)(CO)₃ → Ru(tmm)(CO)₂* + CO"}], "not_searched": ["No attack on the inhibitor was searched, since none of the usual sorts suits it and this precursor."], "rates": {"celsius": [150, 250, 350], "gas_pressure_Pa": 10, "log10_collisions_with_a_site_per_second": [4.2, 4.2, 4.1], "the_whole_molecule": {"vibrations": "estimated", "entropy_of_adsorption_J_per_mol_K_at_250_C_and_1_bar": -184, "desorption": {"log10_rate_constant_per_second": {"r²SCAN+rVV10": [12.6, "at once", "at once"], "rev-vdW-DF2": ["at once", "at once", "at once"], "optB88-vdW": [10.3, 11.7, 12.6], "HSE06-D3(BJ)": [12.1, "at once", "at once"], "ωB97M-V": [11.8, 12.9, "at once"]}}, "log10_share_of_sites_taken_if_it_did_not_react": {"r²SCAN+rVV10": [-8.4, -9.4, -10.0], "rev-vdW-DF2": [-9.3, -10.1, -10.6], "optB88-vdW": [-6.0, -7.5, -8.5], "HSE06-D3(BJ)": [-7.9, -9.0, -9.7], "ωB97M-V": [-7.6, -8.8, -9.5], "spread": [3.3, 2.6, 2.1]}}, "reactions": [{"equation": "O–H* + Ru(tmm)(CO)₃ → O–Ru(CO)₃(tmm·H)*"}, {"equation": "Ru(tmm)(CO)₃ → Ru(tmm)(CO)₂* + CO"}]}}, "on_the_layer_with_one_molecule_missing": {"the_layer_alone": {"room_above_the_roomiest_site_Å": 4.3, "gap_eV": {"r²SCAN+rVV10": 5.64, "HSE06-D3(BJ)": 6.53}, "band_edges_from_the_vacuum_eV": {"r²SCAN+rVV10": {"highest_filled": -7.07, "lowest_empty": -1.43}, "HSE06-D3(BJ)": {"highest_filled": -7.71, "lowest_empty": -1.18}}, "dipole_e_Å": -0.1}, "binding": {"value": {"quantity": "adsorption energy of the whole precursor, which is negative where it binds", "eV": {"r²SCAN+rVV10": -0.66, "HSE06-D3(BJ)": -0.64, "optB88-vdW": -0.85, "rev-vdW-DF2": -0.52, "ωB97M-V": -0.72}, "agreement": "The slab's 5 methods with dispersion agree on the sign, and span 0.33 eV, or 50% of r²SCAN+rVV10's value."}, "held_by": "no bond or hydrogen bond, going by distances", "shortest_distances_Å": {"its H to the face's Si": 3.04}, "height_of_its_Ru_above_the_undisturbed_layer's_highest_heavy_atom_Å": 0.5, "bader_charge_of_the_bound_molecule_e": -0.01}, "reactions": [{"sort": "addition of the face's O–H to its tmm ligand and its Ru", "equation": "O–H* + Ru(tmm)(CO)₃ → O–Ru(CO)₃(tmm·H)*"}, {"sort": "loss of its CO to the gas", "equation": "Ru(tmm)(CO)₃ → Ru(tmm)(CO)₂* + CO", "outcome": "DFT converged a saddle, which in the learned potential leads from the whole precursor to the products. On the way in between the inhibitors, the potential found no hump that lay above both its own top of the reaction and a level 1.1 eV under the gas.", "values": [{"quantity": "energy of the saddle, from the layer and the gas apart", "eV": {"r²SCAN+rVV10": 1.28, "HSE06-D3(BJ)": 1.27, "optB88-vdW": 1.0, "rev-vdW-DF2": 1.37, "ωB97M-V": 1.06}, "agreement": "The slab's 5 methods with dispersion agree on the sign, and span 0.37 eV, or 29% of r²SCAN+rVV10's value."}, {"quantity": "barrier, from the bound precursor to the saddle", "eV": {"r²SCAN+rVV10": 1.94, "HSE06-D3(BJ)": 1.91, "optB88-vdW": 1.85, "rev-vdW-DF2": 1.89, "ωB97M-V": 1.77}, "agreement": "The slab's 5 methods with dispersion span 0.17 eV, or 9% of r²SCAN+rVV10's value."}, {"quantity": "that top less the same reaction's on the clean face, each from its own reactants apart, in its own cell and at its own best site, which needn't be the same one", "eV": {"r²SCAN+rVV10": 0.25, "HSE06-D3(BJ)": 0.32, "optB88-vdW": 0.29, "rev-vdW-DF2": 0.28, "ωB97M-V": 0.22}, "agreement": "The slab's 5 methods with dispersion agree on the sign, and span 0.10 eV, or 40% of r²SCAN+rVV10's value."}, {"quantity": "reaction energy with all the products on the surface, from the layer and the gas apart", "eV": {"r²SCAN+rVV10": 0.87, "HSE06-D3(BJ)": 0.79, "optB88-vdW": 0.58, "rev-vdW-DF2": 0.97, "ωB97M-V": 0.5}, "agreement": "The slab's 5 methods with dispersion agree on the sign, and span 0.47 eV, or 54% of r²SCAN+rVV10's value."}, {"quantity": "reaction energy with its last product in the gas, from the layer and the gas apart", "eV": {"r²SCAN+rVV10": 1.1, "HSE06-D3(BJ)": 1.03, "optB88-vdW": 0.91, "rev-vdW-DF2": 1.19, "ωB97M-V": 0.74}, "agreement": "The slab's 5 methods with dispersion agree on the sign, and span 0.45 eV, or 41% of r²SCAN+rVV10's value."}], "states": [{"state": "the reaction's top", "energy_eV": 1.28, "lengths_Å": {"Ru138–O97": 2.84, "Ru138–C153": 2.79}, "height_of_its_Ru_above_the_undisturbed_layer's_highest_heavy_atom_Å": 0.5, "bonded_neighbours_Å": {"O97": "H98 0.97, Si79 1.63", "Ru138": "C149 1.88, C151 1.88, C140 2.07, C139 2.13, C141 2.27, C142 2.29", "C153": "O154 1.13"}, "bader_charges_e": {"O97": -1.46, "Ru138": 0.87, "C153": 1.15}, "gap_eV": {"r²SCAN+rVV10": 3.01, "HSE06-D3(BJ)": 3.96}, "dipole_e_Å": -0.29}, {"state": "the products on the surface", "energy_eV": 0.87, "lengths_Å": {"Ru138–O97": 2.34, "Ru138–C153": 4.24}, "height_of_its_Ru_above_the_undisturbed_layer's_highest_heavy_atom_Å": 0.2, "bonded_neighbours_Å": {"O97": "H98 0.98, Si79 1.64, Ru138 2.34", "Ru138": "C151 1.88, C149 1.88, C140 2.07, C139 2.14, C142 2.26, C141 2.26, O97 2.34", "C153": "O154 1.13"}, "bader_charges_e": {"O97": -1.45, "Ru138": 0.89, "C153": 1.2}, "gap_eV": {"r²SCAN+rVV10": 3.72, "HSE06-D3(BJ)": 4.68}, "dipole_e_Å": -0.42}, {"state": "the surface without what leaves", "energy_eV": 1.1, "lengths_Å": {"Ru138–O97": 2.35}, "height_of_its_Ru_above_the_undisturbed_layer's_highest_heavy_atom_Å": 0.1, "bonded_neighbours_Å": {"O97": "H98 0.98, Si79 1.64, Ru138 2.35", "Ru138": "C151 1.88, C149 1.88, C140 2.06, C139 2.14, C142 2.25, C141 2.26, O97 2.35"}, "bader_charges_e": {"O97": -1.45, "Ru138": 0.89}, "gap_eV": {"r²SCAN+rVV10": 3.73, "HSE06-D3(BJ)": 4.65}, "dipole_e_Å": -0.41}]}], "not_searched": ["No attack on the inhibitor was searched, since none of the usual sorts suits it and this precursor."], "rates": {"celsius": [150, 250, 350], "gas_pressure_Pa": 10, "log10_collisions_with_a_site_per_second": [4.2, 4.2, 4.1], "the_whole_molecule": {"vibrations": "estimated", "entropy_of_adsorption_J_per_mol_K_at_250_C_and_1_bar": -184, "desorption": {"log10_prefactor_per_second_at_250_C": 17.6, "arrhenius_activation_energy_eV_at_250_C": {"r²SCAN+rVV10": 0.55, "optB88-vdW": 0.73, "HSE06-D3(BJ)": 0.53, "ωB97M-V": 0.6}, "log10_rate_constant_per_second": {"r²SCAN+rVV10": [11.0, 12.3, "at once"], "rev-vdW-DF2": [12.6, "at once", "at once"], "optB88-vdW": [8.8, 10.5, 11.6], "HSE06-D3(BJ)": [11.2, 12.4, "at once"], "ωB97M-V": [10.4, 11.8, 12.7], "spread": [3.8, null, null]}}, "log10_share_of_sites_taken_if_it_did_not_react": {"r²SCAN+rVV10": [-6.8, -8.1, -9.0], "rev-vdW-DF2": [-8.4, -9.4, -10.1], "optB88-vdW": [-4.6, -6.3, -7.5], "HSE06-D3(BJ)": [-7.0, -8.3, -9.1], "ωB97M-V": [-6.1, -7.6, -8.5], "spread": [3.8, 3.1, 2.6]}}, "reactions": [{"equation": "O–H* + Ru(tmm)(CO)₃ → O–Ru(CO)₃(tmm·H)*"}, {"equation": "Ru(tmm)(CO)₃ → Ru(tmm)(CO)₂* + CO", "vibrations": "estimated", "over_its_transition_state_from_the_bound_molecule": {"log10_prefactor_per_second_at_250_C": 13.3, "arrhenius_activation_energy_eV_at_250_C": {"r²SCAN+rVV10": 1.91, "rev-vdW-DF2": 1.86, "optB88-vdW": 1.82, "HSE06-D3(BJ)": 1.88, "ωB97M-V": 1.74}, "log10_rate_constant_per_second": {"r²SCAN+rVV10": [-9.5, -5.1, -2.2], "rev-vdW-DF2": [-8.9, -4.6, -1.8], "optB88-vdW": [-8.4, -4.2, -1.4], "HSE06-D3(BJ)": [-9.1, -4.9, -1.9], "ωB97M-V": [-7.5, -3.5, -0.8], "spread": [2.0, 1.6, 1.4]}}, "log10_reverse_rate_constant_per_second": {"r²SCAN+rVV10": [7.6, 8.5, 9.1], "rev-vdW-DF2": [7.9, 8.7, 9.3], "optB88-vdW": [7.6, 8.5, 9.1], "HSE06-D3(BJ)": [6.8, 7.9, 8.6], "ωB97M-V": [5.9, 7.1, 8.0], "spread": [2.0, 1.6, 1.3]}, "desorption_of_its_by_product": {"log10_rate_constant_per_second": {"r²SCAN+rVV10": ["at once", "at once", "at once"], "rev-vdW-DF2": ["at once", "at once", "at once"], "optB88-vdW": [12.4, 12.9, "at once"], "HSE06-D3(BJ)": ["at once", "at once", "at once"], "ωB97M-V": ["at once", "at once", "at once"]}}, "log10_chance_that_a_colliding_molecule_reacts_before_it_leaves": {"r²SCAN+rVV10": [-20.5, -17.4, -15.3], "rev-vdW-DF2": [-21.5, -18.3, -16.0], "optB88-vdW": [-17.2, -14.7, -13.0], "HSE06-D3(BJ)": [-20.3, -17.3, -15.2], "ωB97M-V": [-17.8, -15.3, -13.5], "spread": [4.3, 3.6, 3.0]}, "log10_rate_per_site_per_second_if_it_were_the_only_reaction": {"r²SCAN+rVV10": [-16.3, -13.3, -11.2], "rev-vdW-DF2": [-17.3, -14.1, -11.9], "optB88-vdW": [-12.9, -10.6, -8.9], "HSE06-D3(BJ)": [-16.1, -13.1, -11.1], "ωB97M-V": [-13.6, -11.1, -9.4], "spread": [4.4, 3.5, 3.0]}}]}}, "run_times": ["annealing of the layer with the learned potential PET-MAD and D3(BJ), 2 runs (137 to 149 atoms): 374 to 556 s each on 16 vCPUs (AMD EPYC).", "search for the precursor's poses on the layer with the learned potential PET-MAD and D3(BJ), 2 runs (154 to 166 atoms): 751 to 880 s each on 16 vCPUs (AMD EPYC).", "search for the precursor's reaction in the layer with the learned potential PET-MAD and D3(BJ), 4 runs (154 to 166 atoms): 2,266 to 3,652 s each on 16 vCPUs (AMD EPYC, Intel Xeon).", "r²SCAN+rVV10 relaxation of a molecule in the DFT code, with the learned potential PET-MAD choosing the steps, 2 runs (2 to 17 atoms): 14 to 42 s each on 8 vCPUs (AMD EPYC).", "r²SCAN+rVV10 single point of a molecule in the DFT code, with a search for lower electronic states, 2 runs (2 to 17 atoms): 18 to 45 s each on 8 vCPUs (AMD EPYC).", "r²SCAN+rVV10 relaxation, with the learned potential PET-MAD choosing the steps, 18 runs (137 to 166 atoms): 31 to 251 s each on 16 vCPUs (AMD EPYC, Intel Xeon).", "anneals by molecular dynamics, and relaxations with a learned potential, and not DFT, 7 runs (154 to 166 atoms): 35 to 133 s each on one shared H100.", "r²SCAN+rVV10 single point, with a search for lower electronic states, 12 runs (137 to 166 atoms): 85 to 192 s each on 16 vCPUs (AMD EPYC).", "r²SCAN+rVV10 search for a saddle in the DFT code, with the learned potential PET-MAD choosing the steps, 4 runs (154 to 166 atoms): 162 to 282 s each on 16 vCPUs (AMD EPYC).", "r²SCAN+rVV10 held relaxation, with the learned potential PET-MAD choosing the steps (166 atoms): 117 s on 16 vCPUs (AMD EPYC).", "rev-vdW-DF2 single point, with a search for lower electronic states, 2 runs (137 to 149 atoms): 55 to 59 s each on 16 vCPUs (AMD EPYC).", "optB88-vdW single point, with a search for lower electronic states, 2 runs (137 to 149 atoms): 60 to 127 s each on 16 vCPUs (Intel Xeon).", "HSE06-D3(BJ) single point, with a search for lower electronic states (149 atoms): 14 s on one H200.", "ωB97M-V single point, with a search for lower electronic states (149 atoms): 26 s on one H200.", "rev-vdW-DF2 single point of a molecule in the DFT code, with a search for lower electronic states, 2 runs (2 to 17 atoms): 12 to 36 s each on 8 vCPUs (AMD EPYC).", "optB88-vdW single point of a molecule in the DFT code, with a search for lower electronic states, 2 runs (2 to 17 atoms): 10 to 38 s each on 8 vCPUs (AMD EPYC).", "HSE06-D3(BJ) single point of a molecule in the DFT code, with a search for lower electronic states (17 atoms): 16 s on one H200.", "ωB97M-V single point of a molecule in the DFT code, with a search for lower electronic states (17 atoms): 24 s on one H200.", "rev-vdW-DF2 single points on 4 structures in the DFT code, with a search for lower electronic states (166 atoms): 296 s on 16 vCPUs (Intel Xeon).", "optB88-vdW single points on 4 structures in the DFT code, with a search for lower electronic states (166 atoms): 299 s on 16 vCPUs (Intel Xeon).", "HSE06-D3(BJ) single points on 4 structures in the DFT code, with a search for lower electronic states (166 atoms): 53 s on one H200.", "ωB97M-V single points on 4 structures in the DFT code, with a search for lower electronic states (166 atoms): 175 s on one H200.", "HSE06-D3(BJ) single point, with a search for lower electronic states (137 atoms): 19 s on one H100.", "ωB97M-V single point, with a search for lower electronic states (137 atoms): 30 s on one H100.", "HSE06-D3(BJ) single point of a molecule in the DFT code, with a search for lower electronic states (2 atoms): 11 s on 8 vCPUs (AMD EPYC).", "ωB97M-V single point of a molecule in the DFT code, with a search for lower electronic states (2 atoms): 28 s on 8 vCPUs (AMD EPYC).", "rev-vdW-DF2 single points on 6 structures in the DFT code, with a search for lower electronic states (154 atoms): 374 s on 16 vCPUs (AMD EPYC).", "optB88-vdW single points on 6 structures in the DFT code, with a search for lower electronic states (154 atoms): 424 s on 16 vCPUs (AMD EPYC).", "HSE06-D3(BJ) single points on 6 structures in the DFT code, with a search for lower electronic states (154 atoms): 92 s on one H200.", "ωB97M-V single points on 6 structures in the DFT code, with a search for lower electronic states (154 atoms): 213 s on one H200."]}